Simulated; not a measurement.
{"formula": "Tl4OsO5", "space_group": "I4", "property": "refractive index and optical absorption", "method": {"name": "r²SCAN+rVV10 by independent particles, moved to HSE06's gap, without excitons, local fields, phonons or spin–orbit coupling", "program": "dft", "known_error": "In our tests on three crystals of molecules or rare-gas atoms the refractive index was 6 to 9% too high, partly because their relaxed cells are denser than the measured ones."}, "notes": ["The onsets rest on HSE06's gap, which is too narrow in such crystals, and leave out excitons, which lower a real edge and so take back much of that error, or reverse it. In our two tests, that gap lay 0.3 and 0.4 eV above the measured edge of absorption.", "Coordinates of k are in the reciprocal axes of the conventional cell.", "The remaining notes are on the crystal's structure and ground state.", "Another structure of this formula may hold other molecules, as an isomer does, and then isn't a form of the same compound."], "caution": "Some of these results are doubtful; see the notes after them.", "values": {"refractive_index_at_long_wavelengths": 2.99, "electronic_permittivity": 8.92, "refractive_index_at_589_nm": 2.09, "refractive_index_at_589_nm_by_polarisation": {"across c": 1.9, "along c": 2.54}, "birefringence_at_long_wavelengths": 0.537, "birefringence_at_589_nm": 0.638, "abbe_number": null, "onset_of_direct_absorption_at_1_per_μm_eV": 1.44, "onset_above_band_gap_eV": 0.07, "onset_of_direct_absorption_at_10_per_μm_eV": 1.46, "direct_absorption_at_589_nm_per_μm": 13, "efficiency_of_an_ideal_solar_cell_0.5_μm_thick_by_direct_absorption_percent": 30.9}, "structure": {"cell": {"a": 8.466, "c": 5.249}, "sites": [["Tl", "8c", 0.1267, 0.3398, 0], ["Os", "2a", 0, 0, 0.3823], ["O", "2a", 0, 0, 0.0578], ["O", "8c", 0.0895, 0.1947, 0.4906]], "relaxed_in": "r²SCAN+rVV10", "starting_structure": "a calculated one from the Alexandria database"}, "ground_state": {"method": "r²SCAN+rVV10", "program": "dft", "energy_above_hull_meV_per_atom": 75, "magnetic_order": "none"}, "notes_on_the_results": {"notes": ["Every transition is moved up by 0.85 eV, which makes the least direct gap 1.44 eV, as in HSE06. The band gap in HSE06 is 1.38 eV, and without phonons nothing is absorbed between the two.", "The transition across r²SCAN+rVV10's least direct gap, at the zone-boundary point k = (0.5, 0, 0.5), is weak: its Kane energy 2|p|²/m is 0.33 eV, as a mean over polarisations (0.46 across c and 0.05 along c). The first transition at that point whose mean Kane energy is 1 eV or more lies 2.49 eV higher. But absorption is strong just above that gap, so the transition across the least direct gap doesn't describe the edge.", "Up to 8 eV, the mean ε₂, smoothed by 0.1 eV, has peaks of 12 at 1.6 eV, 3.3 at 2.5 eV, 7.6 at 5.2 eV and 6.9 at 6.3 eV.", "Light of 589 nm lies above the direct gap, so the index there is the real part of a complex one, which we haven't tested and which can change fast with the wavelength. The mean index rises by 0.0520 from 656 to 486 nm, for an Abbe number of 21.2, which doesn't count, since the crystal absorbs at or near those wavelengths.", "Sunlight (AM1.5G) offers 33.7 mA/cm² above the band gap of 1.38 eV, of which a film 500 nm thick on a mirror, with no reflection at its front, absorbs 31.1 by direct transitions. With only the radiative loss of a perfect absorber with that gap, a film's efficiency would be 30.9%. That is as uncertain as the absorption near the edge.", "The shift exceeds the gap that it corrects, so the strength of the absorption near the edge is uncertain. If p, d or f levels of Tl and Os form a band edge, spin–orbit coupling mixes them, which can brighten a weak or forbidden transition, though not one that parity forbids.", "The remaining notes are on the crystal's structure and ground state.", "The crystal lies 75 meV per atom above another structure of this formula, one from our own calculations in space group I4/m.", "In our tests on crystals of molecules, so narrow a gap in r²SCAN+rVV10 was typically 25 to 40% narrower than HSE06's."]}, "run_times": {"this_property": ["HSE06 single point with band energies (10 atoms, 5×5×5 k-mesh, bands at 6 k-points): 28 s on 16 vCPUs (Intel Xeon).", "r²SCAN+rVV10 single point with independent-particle optics (10 atoms, 180 k-points, 90-point k-mesh for the optics, 92 bands, k·p interpolation between the k-points): 55 s on 4 vCPUs (Intel Xeon).", "r²SCAN+rVV10 single point with independent-particle optics (10 atoms, 180 k-points, 1 k-point for the optics, 20 empty bands): 55 s on 4 vCPUs (Intel Xeon).", "Together these used 15 vCPU-minutes."]}}